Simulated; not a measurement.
{"formula": "Li2CdSiO4", "space_group": "Pnma", "property": "phonon spectrum", "method": {"name": "harmonic phonons by finite displacements in r²SCAN", "program": "The DFT code for the forces and phonopy 4.13 for the interpolation, with our own scripts for the force constants and sums", "known_error": "In our tests of r²SCAN on insulators without moments, the highest optical frequency at Γ, without any longitudinal shift, was typically 1.3% from the measured one (91 crystals) and the entropy at 298 K 1.2% (62), with nine in ten within about 6 and 4%, but one soft polar mode was 30% too low."}, "notes": ["The force constants are from frozen waves at 8 distinct wavevectors, on a superlattice that is at least 10 Å across.", "The LO–TO splitting is from Born charges and ε∞ found by perturbation theory with r²SCAN.", "The optical frequencies at Γ are without the shift of the longitudinal modes.", "The sums over the modes are given whether or not the crystal survives to each temperature, and leave out anharmonicity and thermal expansion.", "An instability between the calculated wavevectors could be missed, as could a weak one to a uniform strain.", "The Debye temperature is that of a Debye spectrum with the same mean frequency, and can lie far from the usual one, which rests on the sound waves.", "The dispersion's lines are in the reciprocal axes of the conventional cell, and run from Γ up to the wave that doubles the primitive cell. A point with * is interpolated, which is least sure for the lowest branches, and can make a real mode imaginary. At ζ = 0 the longitudinal modes have their shift for that direction. Only the lowest and the highest modes are listed, and … stands for the rest.", "Wavevectors q are in the reciprocal axes of the conventional cell.", "The remaining notes are on the crystal's structure and ground state.", "The gap in r²SCAN is typically 20 to 30% too narrow, by our tests."], "values": {"has_imaginary_modes": false, "highest_frequency_cm-1": 997, "optical_frequencies_at_gamma_cm-1": [68, 70, 72, 77, 83, 84, 88, 104, 107, 127, 160, 163, 168, 169, 174, 182, 193, 199, 210, 215, 231, 248, 258, 261, 269, 299, 305, 308, 321, 323, 345, 356, 372, 379, 384, 387, 391, 395, 397, 404, 406, 412, 414, 415, 417, 422, 424, 427, 428, 432, 435, 440, 444, 451, 457, 458, 464, 471, 473, 474, 481, 488, 491, 509, 509, 510, 516, 524, 526, 538, 551, 556, 558, 564, 578, 580, 630, 819, 826, 833, 834, 863, 866, 877, 889, 891, 894, 901, 914, 918, 923, 937, 967], "highest_longitudinal_frequency_at_gamma_cm-1": 997, "frequencies_at_zone_boundary_cm-1": {"q = (1/2, 0, 0)": [43, 43, 48, 48, 70, 70, 80, 80, 88, 88, 106, 106, 149, 149, 162, 162, 176, 176, 183, 183, 199, 199, 234, 234, 248, 248, 263, 263, 305, 305, 315, 315, 327, 327, 377, 377, 379, 379, 391, 391, 397, 397, 406, 406, 407, 407, 417, 417, 423, 423, 424, 424, 440, 440, 443, 443, 450, 450, 464, 464, 474, 474, 480, 480, 486, 486, 512, 512, 528, 528, 536, 536, 540, 540, 561, 561, 577, 577, 622, 622, 826, 826, 833, 833, 865, 865, 892, 892, 893, 893, 909, 909, 921, 921, 974, 974], "q = (1/2, 1/2, 0)": [63, 63, 63, 63, 84, 84, 84, 84, 131, 131, 131, 131, 158, 158, 158, 158, 199, 199, 199, 199, 220, 220, 220, 220, 249, 249, 249, 249, 302, 302, 302, 302, 346, 346, 346, 346, 375, 375, 375, 375, 402, 402, 402, 402, 417, 417, 417, 417, 422, 422, 422, 422, 436, 436, 436, 436, 462, 462, 462, 462, 477, 477, 477, 477, 496, 496, 496, 496, 532, 532, 532, 532, 560, 560, 560, 560, 585, 585, 585, 585, 829, 829, 829, 829, 869, 869, 869, 869, 902, 902, 902, 902, 970, 970, 970, 970], "q = (0, 1/2, 0)": [64, 64, 72, 72, 78, 78, 90, 90, 130, 130, 133, 133, 147, 147, 165, 165, 196, 196, 196, 196, 214, 214, 229, 229, 234, 234, 267, 267, 301, 301, 302, 302, 335, 335, 355, 355, 374, 374, 380, 380, 392, 392, 406, 406, 411, 411, 420, 420, 421, 421, 427, 427, 430, 430, 443, 443, 452, 452, 465, 465, 474, 474, 487, 487, 495, 495, 506, 506, 514, 514, 542, 542, 557, 557, 559, 559, 577, 577, 596, 596, 823, 823, 834, 834, 869, 869, 870, 870, 902, 902, 902, 902, 961, 961, 980, 980], "q = (0, 1/2, 1/2)": [66, 66, 76, 76, 83, 83, 85, 85, 130, 130, 130, 130, 160, 160, 176, 176, 192, 192, 197, 197, 212, 212, 228, 228, 236, 236, 259, 259, 279, 279, 291, 291, 345, 345, 346, 346, 364, 364, 370, 370, 381, 381, 399, 399, 403, 403, 410, 410, 428, 428, 429, 429, 434, 434, 438, 438, 456, 456, 458, 458, 484, 484, 498, 498, 510, 510, 518, 518, 532, 532, 544, 544, 551, 551, 564, 564, 576, 576, 596, 596, 826, 826, 841, 841, 882, 882, 889, 889, 903, 903, 922, 922, 932, 932, 964, 964], "q = (0, 0, 1/2)": [68, 68, 70, 70, 79, 79, 83, 83, 86, 86, 98, 98, 162, 162, 171, 171, 181, 181, 200, 200, 205, 205, 222, 222, 222, 222, 266, 266, 278, 278, 295, 295, 316, 316, 349, 349, 383, 383, 384, 384, 390, 390, 404, 404, 408, 408, 421, 421, 425, 425, 432, 432, 438, 438, 451, 451, 457, 457, 457, 457, 469, 469, 492, 492, 500, 500, 520, 520, 534, 534, 546, 546, 556, 556, 566, 566, 585, 585, 588, 588, 827, 827, 842, 842, 887, 887, 897, 897, 900, 900, 915, 915, 917, 917, 962, 962], "q = (1/2, 0, 1/2)": [73, 73, 73, 73, 77, 77, 80, 80, 87, 87, 97, 97, 171, 171, 181, 181, 183, 183, 186, 186, 197, 197, 223, 223, 224, 224, 264, 264, 279, 279, 294, 294, 331, 331, 331, 331, 382, 382, 392, 392, 392, 392, 396, 396, 412, 412, 423, 423, 426, 426, 433, 433, 437, 437, 450, 450, 451, 451, 457, 457, 474, 474, 492, 492, 498, 498, 524, 524, 545, 545, 548, 548, 549, 549, 565, 565, 577, 577, 591, 591, 834, 834, 836, 836, 887, 887, 897, 897, 897, 897, 915, 915, 921, 921, 961, 961], "q = (1/2, 1/2, 1/2)": [73, 73, 73, 73, 82, 82, 82, 82, 128, 128, 128, 128, 171, 171, 171, 171, 197, 197, 197, 197, 213, 213, 213, 213, 250, 250, 250, 250, 286, 286, 286, 286, 344, 344, 344, 344, 370, 370, 370, 370, 390, 390, 390, 390, 404, 404, 404, 404, 430, 430, 430, 430, 438, 438, 438, 438, 455, 455, 455, 455, 489, 489, 489, 489, 517, 517, 517, 517, 536, 536, 536, 536, 559, 559, 559, 559, 586, 586, 586, 586, 834, 834, 834, 834, 886, 886, 886, 886, 908, 908, 908, 908, 952, 952, 952, 952]}, "dispersion_cm-1": {"(ζ, 0, 0)": {"ζ = 0": [0, 0, 0, 68, 70, 72, 77, 83, 84, 88, 104, 107, 140, 160, 163, 168, 169, "…", 914, 918, 923, 967, 980], "ζ = 1/4*": [23, 26, 37, 62, 66, 76, 76, 83, 86, 88, 104, 107, 142, 159, 160, "…", 913, 919, 923, 969, 978], "ζ = 1/2": [43, 43, 48, 48, 70, 70, 80, 80, 88, 88, 106, 106, 149, 149, 162, 162, 176, 176, 183, 183, 199, 199, 234, 234, 248, 248, 263, 263, 305, 305, "…", 892, 892, 893, 893, 909, 909, 921, 921, 974, 974]}, "(0, ζ, 0)": {"ζ = 0": [0, 0, 0, 68, 70, 72, 77, 83, 84, 88, 104, 107, 127, 163, 168, 169, 171, "…", 918, 923, 937, 967, 997], "ζ = 1/4*": [42, 43, 63, 70, 74, 78, 94, 97, 99, 105, 115, 116, 132, 159, 162, "…", 911, 938, 956, 968, 994], "ζ = 1/2": [64, 64, 72, 72, 78, 78, 90, 90, 130, 130, 133, 133, 147, 147, 165, 165, 196, 196, 196, 196, 214, 214, 229, 229, 234, 234, 267, 267, 301, 301, "…", 869, 869, 870, 870, 902, 902, 902, 902, 961, 961, 980, 980]}, "(0, 0, ζ)": {"ζ = 0": [0, 0, 0, 68, 70, 72, 78, 83, 84, 88, 104, 107, 127, 160, 168, 169, 174, "…", 918, 923, 937, 967, 982], "ζ = 1/4*": [42, 51, 70, 76, 77, 78, 82, 83, 85, 91, 94, 104, 136, 158, 164, "…", 916, 920, 929, 959, 976], "ζ = 1/2": [68, 68, 70, 70, 79, 79, 83, 83, 86, 86, 98, 98, 162, 162, 171, 171, 181, 181, 200, 200, 205, 205, 222, 222, 222, 222, 266, 266, 278, 278, "…", 897, 897, 900, 900, 915, 915, 917, 917, 962, 962]}}, "density_of_states": {"bin_width_cm-1": 50, "percent_of_modes": [1, 9, 4, 7, 7, 4, 5, 8, 14, 9, 8, 7, 1, 0, 0, 0, 4, 5, 5, 2]}, "mean_frequency_cm-1": 436, "mean_frequency_by_element_cm-1": {"Li": 436, "Cd": 123, "Si": 578, "O": 479}, "debye_temperature_of_the_mean_frequency_K": 837, "widest_gap_cm-1": 188, "branch_groups": [{"branches": 28, "range_cm-1": [0, 270], "kinetic_energy_percent": {"O": 42, "Cd": 39, "Si": 13}}, {"branches": 52, "range_cm-1": [278, 631], "kinetic_energy_percent": {"O": 49, "Li": 43}}, {"branches": 4, "range_cm-1": [819, 842], "kinetic_energy_percent": {"O": 92}}, {"branches": 12, "range_cm-1": [863, 997], "kinetic_energy_percent": {"O": 58, "Si": 41}}], "zero_point_energy_meV_per_atom": 81.1, "vibrational_free_energy_meV_per_atom": {"50 K": 81, "100 K": 80, "200 K": 72, "298 K": 58, "600 K": -17, "1000 K": -170}, "vibrational_entropy_J_per_K_mol_atoms": {"50 K": 1.2, "100 K": 4.0, "200 K": 10.4, "298 K": 16.5, "600 K": 30.5, "1000 K": 42.4}, "isochoric_heat_capacity_J_per_K_mol_atoms": {"50 K": 2.4, "100 K": 6.0, "200 K": 13.0, "298 K": 17.2, "600 K": 22.3, "1000 K": 23.9}, "isochoric_specific_heat_at_298_K_J_per_g_K": 0.632, "mean_on_site_force_constant_N_per_m": {"Li": 82, "Cd": 158, "Si": 715, "O": 276}, "rms_displacement_along_one_axis_at_298_K_Å": {"Li": 0.104, "Cd": 0.095, "Si": 0.07, "O": 0.089}, "rms_displacement_along_one_axis_at_0_K_Å": {"Li": 0.079, "Cd": 0.04, "Si": 0.042, "O": 0.056}, "rms_displacement_by_axis_at_298_K_Å": {"Li": {"a": 0.101, "b": 0.105, "c": 0.105}, "Cd": {"a": 0.108, "b": 0.08, "c": 0.094}, "Si": {"a": 0.074, "b": 0.066, "c": 0.07}, "O": {"a": 0.092, "b": 0.085, "c": 0.089}}}, "structure": {"cell": {"a": 10.64, "b": 6.498, "c": 5.102}, "sites": [["Li", "8d", 0.0881, 0.0001, 0.1718], ["Cd", "4c", 0.1607, 0.25, 0.6719], ["Si", "4c", 0.3423, 0.25, 0.1659], ["O", "4c", 0.1913, 0.25, 0.2403], ["O", "4c", 0.3553, 0.25, 0.8462], ["O", "8d", 0.0895, 0.5472, 0.7909]], "relaxed_in": "r²SCAN", "starting_structure": "a calculated one from the Materials Project"}, "ground_state": {"method": "r²SCAN", "program": "dft", "energy_above_hull_meV_per_atom": 0, "magnetic_order": "none"}, "notes_on_the_results": {"notes": ["The zone's boundary is listed only where a wave doubles the cell. The softest mode there has 62% of its kinetic energy on Cd, 23% on O and 10% on Si, and moves the atoms mostly along c. Cd moves furthest."]}, "run_times": {"this_property": ["r²SCAN single point (32 atoms, 32 k-points): 27 s on 4 vCPUs (Intel Xeon).", "r²SCAN single point, 118 runs: from 5 s (32 atoms, 32 k-points) to 41 s (64 atoms, 16 k-points) on 16 vCPUs, summing to 35 min.", "r²SCAN DFPT permittivity and Born charges with their ground state (32 atoms, 36 k-points, further k-points of its own for the field's response): 17 s on 16 vCPUs (AMD EPYC).", "phonopy, phonon spectrum and thermal properties from given force constants (32 atoms): 8 s on 4 vCPUs (AMD EPYC).", "phonopy, phonon density of states from given force constants (32 atoms): 4 s on 4 vCPUs (AMD EPYC).", "phonopy, phonon dispersion from given force constants (32 atoms): 3 s on 4 vCPUs (AMD EPYC).", "Together these used 9.5 vCPU-hours."]}}